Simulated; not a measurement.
{"material": "amorphous Ga₀.₈Al₀.₂O₁.₅ on GaN", "family": "amorphous insulators on GaN and silicon carbide", "design": {"channel": "GaN", "host": "Ga", "guest": "Al", "share": 0.2, "nitrogen": 0}, "what": "one cell of amorphous Ga₀.₈Al₀.₂O₁.₅", "formula": "Al10Ga40O75", "method": "Quenched from the melt with the learned potential PET-MAD, which also gave the vibrations, and relaxed with its cell in r²SCAN (our DFT code). The gap with vibrations is from one snapshot, so its difference from the gap at rest is noisy. A gap is at Γ. It passes over one filled level for every 20 anions, and up to as many empty ones that are spread over fewer than ten atoms. The optical permittivity is from r²SCAN in VASP.", "check_against_measurements": {"summary": "Barriers for holes were compared with 18 photoemission values from three groups, mostly of simple oxides on GaN. A change of insulator within one group's values was 0.63 eV off, against 1.03 eV for predicting no change, but among the metal oxides alone it was hardly better than predicting no change. Barriers for electrons failed the same check (1.6 eV off, no better than no change), and oxynitrides, the interface's own dipole and the other properties are unchecked.", "properties": {"barrier for holes": {"bar": "missed, with an error in a change of 0.63 eV, where 0.5 was allowed and predicting no change gives 1.03", "least_change_taken_as_resolved": "0.65 eV"}}, "failed": {"barrier for electrons": "an error in a change of 1.63 eV, against a bar of 0.50 and 1.60 for predicting no change"}}, "known_limit": "Against 12 measured cases on GaN and SiC, ten of this method's conduction edges were within about 0.8 eV, as often high as low. MgO's was about 3 eV too low, and that of an oxide of Al and Ti 1.5 eV too high. So a change in the barrier for electrons between insulators was no better than predicting none.", "caveats": ["By our own rule, a cell is partly crystallised if its cations' strongest Bragg peak is over half a perfect crystal's. Glassy ones have 0.15 to 0.4 of it, and some lie between.", "The hybrid's gaps of these glasses can miss those of real films by about 2 eV either way. Silica's is 9.9 eV against a measured 8.9 (Afanas'ev and Stesmans, 2000), and MgO's barriers on GaN are 2.3 eV for holes and 0.1 for electrons, against a measured 1.2 and 2.8 (Supardan and colleagues, 2019)."], "quench_ps": 13.8, "partly_crystallised": false, "density_g_cm3": 4.508, "optical_permittivity_zz": 3.231, "gap_ev": {"r2scan": 2.864, "hse06": 4.027, "dielectric_dependent_pbe0": 5.371, "dielectric_dependent_pbe0_with_vibrations": 5.126}, "cations": {"Al": {"anions_around": 4.4, "median_bond_angstrom": 1.793}, "Ga": {"anions_around": 4.425, "median_bond_angstrom": 1.887}}, "largest_force_left_ev_angstrom": 0.041, "structure_from_learned_potential": {"lattice_angstrom": [[11.624, 0.0, 0.0], [0.0, 11.624, 0.0], [0.0, 0.0, 11.624]], "sites_fractional": [["O", 0.0918, 0.6531, 0.7802], ["O", 0.9538, 0.3223, 0.9401], ["O", 0.2552, 0.8214, 0.8077], ["O", 0.4193, 0.1271, 0.3557], ["Ga", 0.5837, 0.7354, 0.8921], ["O", 0.682, 0.3461, 0.9435], ["Ga", 0.397, 0.3823, 0.6877], ["O", 0.2738, 0.2991, 0.7304], ["Al", 0.9653, 0.3709, 0.5652], ["O", 0.99, 0.3099, 0.1955], ["O", 0.2757, 0.7527, 0.4377], ["O", 0.7381, 0.1216, 0.5605], ["Ga", 0.4615, 0.0581, 0.0201], ["O", 0.136, 0.7232, 0.2454], ["Ga", 0.3558, 0.6188, 0.4968], ["O", 0.3334, 0.5893, 0.8697], ["Ga", 0.1728, 0.5997, 0.9044], ["Al", 0.5533, 0.4061, 0.52], ["Ga", 0.755, 0.8022, 0.0946], ["Al", 0.2127, 0.8652, 0.5122], ["Ga", 0.4862, 0.8787, 0.4899], ["Ga", 0.2771, 0.2554, 0.3431], ["Ga", 0.1557, 0.2663, 0.6112], ["Ga", 0.7147, 0.0764, 0.8612], ["O", 0.8601, 0.9608, 0.4999], ["Ga", 0.603, 0.1666, 0.6245], ["Ga", 0.9768, 0.8575, 0.5292], ["O", 0.7661, 0.4541, 0.2561], ["Al", 0.3083, 0.8382, 0.9502], ["O", 0.9769, 0.5792, 0.2857], ["O", 0.9381, 0.7467, 0.418], ["Ga", 0.8381, 0.8473, 0.8277], ["O", 0.5913, 0.323, 0.3999], ["O", 0.2094, 0.5183, 0.1776], ["Ga", 0.3456, 0.7018, 0.7507], ["O", 0.8505, 0.4935, 0.0576], ["Ga", 0.7427, 0.9634, 0.6043], ["Ga", 0.2196, 0.1017, 0.0497], ["O", 0.8575, 0.5261, 0.8489], ["O", 0.5158, 0.2947, 0.6169], ["O", 0.5981, 0.5835, 0.9404], ["O", 0.714, 0.6472, 0.7079], ["Ga", 0.5744, 0.186, 0.3251], ["Ga", 0.9171, 0.2576, 0.7947], ["O", 0.1115, 0.5879, 0.4654], ["O", 0.726, 0.9467, 0.7642], ["O", 0.9047, 0.4492, 0.4525], ["O", 0.2489, 0.9385, 0.2424], ["O", 0.6261, 0.0536, 0.9922], ["O", 0.8069, 0.9526, 0.0883], ["O", 0.4574, 0.7969, 0.9752], ["Ga", 0.4548, 0.5123, 0.9379], ["Ga", 0.6036, 0.7098, 0.623], ["O", 0.6834, 0.4796, 0.5311], ["O", 0.3276, 0.5341, 0.367], ["O", 0.3337, 0.9456, 0.5477], ["O", 0.168, 0.1483, 0.2933], ["O", 0.4459, 0.8913, 0.3402], ["O", 0.4474, 0.2145, 0.9691], ["Ga", 0.2827, 0.7865, 0.2854], ["O", 0.6901, 0.0714, 0.3031], ["Ga", 0.4385, 0.2789, 0.1202], ["Ga", 0.9661, 0.9414, 0.0607], ["Ga", 0.3655, 0.5091, 0.2128], ["O", 0.6342, 0.8566, 0.5584], ["Ga", 0.8257, 0.5364, 0.6915], ["O", 0.4374, 0.4478, 0.0797], ["O", 0.2768, 0.2173, 0.5106], ["Al", 0.859, 0.5603, 0.1915], ["O", 0.9261, 0.8355, 0.699], ["O", 0.607, 0.1637, 0.7825], ["O", 0.8649, 0.3633, 0.6812], ["O", 0.9773, 0.8679, 0.9151], ["O", 0.476, 0.4055, 0.8226], ["O", 0.1005, 0.9321, 0.4374], ["O", 0.1735, 0.2415, 0.9951], ["Ga", 0.7077, 0.0864, 0.1344], ["O", 0.4331, 0.484, 0.5706], ["Ga", 0.0378, 0.2398, 0.3428], ["Ga", 0.0755, 0.8102, 0.7705], ["Ga", 0.9908, 0.2217, 0.0588], ["Ga", 0.163, 0.5117, 0.3365], ["O", 0.822, 0.1939, 0.105], ["O", 0.7334, 0.7811, 0.9307], ["O", 0.9442, 0.5982, 0.6058], ["Al", 0.9714, 0.479, 0.9502], ["Ga", 0.0922, 0.0018, 0.2952], ["O", 0.2196, 0.7322, 0.0146], ["Al", 0.9601, 0.5945, 0.4472], ["O", 0.0052, 0.8925, 0.2072], ["O", 0.0993, 0.4199, 0.6226], ["Al", 0.3869, 0.0091, 0.2533], ["O", 0.3493, 0.1283, 0.1423], ["O", 0.5023, 0.736, 0.753], ["O", 0.058, 0.0721, 0.0661], ["Al", 0.1518, 0.6453, 0.1196], ["Ga", 0.8214, 0.0968, 0.4059], ["O", 0.8112, 0.2593, 0.3648], ["Ga", 0.7542, 0.4037, 0.4112], ["O", 0.3821, 0.6944, 0.1975], ["O", 0.4835, 0.957, 0.1428], ["Ga", 0.1117, 0.5805, 0.6317], ["O", 0.3111, 0.9905, 0.9715], ["O", 0.9578, 0.0976, 0.3225], ["Ga", 0.7325, 0.491, 0.9461], ["O", 0.5776, 0.2091, 0.1688], ["Ga", 0.8291, 0.3101, 0.2108], ["O", 0.8642, 0.7137, 0.1696], ["O", 0.0702, 0.2225, 0.7494], ["O", 0.2724, 0.6247, 0.6358], ["Ga", 0.3738, 0.0949, 0.5137], ["O", 0.631, 0.7374, 0.1537], ["O", 0.5162, 0.0542, 0.559], ["Ga", 0.4918, 0.7964, 0.1429], ["Al", 0.9837, 0.7503, 0.269], ["O", 0.0504, 0.5941, 0.0206], ["O", 0.4841, 0.7127, 0.5189], ["O", 0.1161, 0.452, 0.8781], ["Ga", 0.1639, 0.3052, 0.852], ["O", 0.3755, 0.3411, 0.253], ["O", 0.8589, 0.1257, 0.8502], ["O", 0.0223, 0.2396, 0.5121], ["O", 0.1532, 0.3579, 0.3645], ["O", 0.1153, 0.8196, 0.6152], ["Ga", 0.56, 0.2813, 0.8787]]}, "structure_after_r2scan": {"lattice_angstrom": [[11.189, 0.04, -0.162], [0.04, 11.846, 0.15], [-0.162, 0.15, 11.84]], "sites_fractional": [["O", 0.1017, 0.6483, 0.7753], ["O", 0.9566, 0.3237, 0.9432], ["O", 0.263, 0.8283, 0.7902], ["O", 0.4248, 0.1037, 0.3599], ["Ga", 0.585, 0.743, 0.9011], ["O", 0.6751, 0.3625, 0.9684], ["Ga", 0.4084, 0.3884, 0.6939], ["O", 0.2879, 0.2922, 0.7278], ["Al", 0.9609, 0.3671, 0.567], ["O", 0.9708, 0.3103, 0.2017], ["O", 0.2795, 0.7548, 0.4333], ["O", 0.7461, 0.1293, 0.5571], ["Ga", 0.4591, 0.0571, 0.0123], ["O", 0.1332, 0.7243, 0.2339], ["Ga", 0.339, 0.6033, 0.4933], ["O", 0.3456, 0.6017, 0.8823], ["Ga", 0.18, 0.5977, 0.9034], ["Al", 0.5247, 0.3997, 0.503], ["Ga", 0.7575, 0.7984, 0.091], ["Al", 0.2147, 0.8648, 0.5063], ["Ga", 0.4694, 0.8353, 0.468], ["Ga", 0.2838, 0.2449, 0.3565], ["Ga", 0.1658, 0.2636, 0.6114], ["Ga", 0.7124, 0.082, 0.8579], ["O", 0.8366, 0.9444, 0.5111], ["Ga", 0.6147, 0.2055, 0.6173], ["Ga", 0.9696, 0.8554, 0.5243], ["O", 0.7665, 0.4641, 0.235], ["Al", 0.3038, 0.8496, 0.9364], ["O", 0.9883, 0.5638, 0.2947], ["O", 0.9441, 0.7422, 0.4131], ["Ga", 0.8505, 0.8735, 0.8394], ["O", 0.5413, 0.2586, 0.4609], ["O", 0.2139, 0.5184, 0.1712], ["Ga", 0.3563, 0.7003, 0.7535], ["O", 0.8685, 0.4983, 0.0531], ["Ga", 0.698, 0.9776, 0.6049], ["Ga", 0.2142, 0.1058, 0.0462], ["O", 0.8686, 0.5273, 0.8497], ["O", 0.5633, 0.3515, 0.6441], ["O", 0.6048, 0.5905, 0.9422], ["O", 0.7012, 0.5965, 0.6726], ["Ga", 0.5911, 0.1856, 0.3368], ["Ga", 0.9233, 0.2554, 0.801], ["O", 0.129, 0.5778, 0.4679], ["O", 0.7248, 0.9571, 0.7631], ["O", 0.8871, 0.4559, 0.4633], ["O", 0.2428, 0.9453, 0.2514], ["O", 0.6252, 0.0537, 0.986], ["O", 0.792, 0.9489, 0.113], ["O", 0.458, 0.816, 0.967], ["Ga", 0.4643, 0.51, 0.9507], ["Ga", 0.605, 0.7048, 0.6234], ["O", 0.6132, 0.4913, 0.433], ["O", 0.3318, 0.5458, 0.3505], ["O", 0.3502, 0.9347, 0.5331], ["O", 0.1646, 0.1532, 0.2985], ["O", 0.4485, 0.8669, 0.3179], ["O", 0.4536, 0.2141, 0.9732], ["Ga", 0.2806, 0.7921, 0.2814], ["O", 0.6896, 0.0587, 0.3133], ["Ga", 0.4374, 0.2677, 0.1218], ["Ga", 0.9551, 0.9576, 0.0808], ["Ga", 0.3665, 0.4788, 0.2178], ["O", 0.615, 0.8505, 0.5553], ["Ga", 0.8435, 0.5313, 0.6972], ["O", 0.4421, 0.4367, 0.0867], ["O", 0.284, 0.1985, 0.5153], ["Al", 0.8779, 0.5575, 0.1847], ["O", 0.9434, 0.8468, 0.7191], ["O", 0.6251, 0.1918, 0.7818], ["O", 0.8665, 0.3634, 0.6857], ["O", 0.9662, 0.8886, 0.9485], ["O", 0.4656, 0.408, 0.8378], ["O", 0.0944, 0.9412, 0.4453], ["O", 0.1918, 0.2449, 0.9884], ["Ga", 0.6944, 0.0767, 0.1423], ["O", 0.3867, 0.4518, 0.55], ["Ga", 0.0364, 0.2467, 0.3434], ["Ga", 0.0964, 0.8005, 0.7509], ["Ga", 0.9689, 0.2247, 0.0656], ["Ga", 0.157, 0.511, 0.3245], ["O", 0.8086, 0.1886, 0.1072], ["O", 0.7403, 0.7886, 0.9292], ["O", 0.9534, 0.6003, 0.6044], ["Al", 0.9878, 0.4761, 0.9515], ["Ga", 0.0899, 0.0125, 0.3045], ["O", 0.208, 0.7494, 0.9922], ["Al", 0.9692, 0.5935, 0.4496], ["O", 0.9978, 0.9051, 0.2252], ["O", 0.1016, 0.4148, 0.6218], ["Al", 0.3895, 0.0068, 0.2504], ["O", 0.3468, 0.1253, 0.1429], ["O", 0.5159, 0.7362, 0.7548], ["O", 0.0518, 0.0862, 0.0821], ["Al", 0.1841, 0.6587, 0.1122], ["Ga", 0.8178, 0.0784, 0.419], ["O", 0.7486, 0.2745, 0.3477], ["Ga", 0.7445, 0.4278, 0.3861], ["O", 0.3535, 0.7149, 0.1675], ["O", 0.4907, 0.9639, 0.1407], ["Ga", 0.1216, 0.5704, 0.6353], ["O", 0.3038, 0.9966, 0.9665], ["O", 0.9478, 0.1088, 0.3365], ["Ga", 0.7419, 0.4976, 0.9471], ["O", 0.5816, 0.2045, 0.1802], ["Ga", 0.8, 0.31, 0.2015], ["O", 0.8723, 0.7095, 0.1704], ["O", 0.0761, 0.2232, 0.7494], ["O", 0.2842, 0.6198, 0.6428], ["Ga", 0.4005, 0.0841, 0.5174], ["O", 0.6244, 0.7337, 0.1373], ["O", 0.5333, 0.0689, 0.6077], ["Ga", 0.485, 0.8046, 0.1382], ["Al", 0.9854, 0.7601, 0.2676], ["O", 0.0716, 0.5883, 0.0194], ["O", 0.4805, 0.6858, 0.5206], ["O", 0.1279, 0.4492, 0.8717], ["Ga", 0.1796, 0.3041, 0.8476], ["O", 0.3852, 0.3249, 0.262], ["O", 0.8651, 0.1282, 0.8655], ["O", 0.0221, 0.2457, 0.5092], ["O", 0.1605, 0.3584, 0.3613], ["O", 0.1153, 0.8, 0.5972], ["Ga", 0.5664, 0.2878, 0.886]]}, "run_times": ["r²SCAN and HSE06 on the channel's crystal in our DFT code (4 atoms): 11 s on 16 vCPUs (Intel Xeon).", "melt, quench and vibrations of the glass with PET-MAD, 6 runs (125 atoms): 2,249 to 2,821 s each on 4 vCPUs (AMD EPYC).", "r²SCAN relaxation of the glass in our DFT code, 6 runs (125 atoms): 115 to 425 s each on 16 vCPUs (AMD EPYC, Intel Xeon).", "levels of the glass in our DFT code, once with HSE06 and twice with dielectric-dependent PBE0, 6 runs (125 atoms): 427 to 849 s each on 16 vCPUs (AMD EPYC, Intel Xeon).", "melt and quench of the insulator on the channel with PET-MAD, 10 runs (302 atoms): 1,309 to 2,416 s each on 16 vCPUs (AMD EPYC, Intel Xeon).", "r²SCAN relaxation of the stack in our DFT code, 10 runs (392 atoms): 257 to 1,077 s each on 16 vCPUs (AMD EPYC, Intel Xeon)."]}